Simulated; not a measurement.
{"formula": "Sn(BF4)F", "space_group": "Cc", "property": "large polarons", "method": {"name": "r²SCAN+rVV10, by Fröhlich's model and Feynman's solution of it, from the band masses, the Born charges and the vibrations at Γ, with the response to a field in r²SCAN", "program": "dft", "known_error": "In our tests on six simple semiconductors and halides, the electrons' coupling lay within 20% of the value that follows from measurements in five (listed by Devreese, arXiv:cond-mat/0004497) and was half of it in CuCl (whose measured phonon we took from memory), and holes, edges of d or f bands and compounds of Pb, Bi or Po weren't tested."}, "notes": ["Spin–orbit coupling is left out. Where an edge is made of the levels of Sn, other than s levels, it can change that carrier's mass severalfold, and the other values change with the mass.", "Masses are in electron masses, at the polar phonons' energy from each band edge, and α is the Fröhlich coupling. The model leaves out short-range forces, which can trap a carrier whatever its α.", "Here k is in the reciprocal vectors of the cell that is given.", "The remaining notes are on the crystal's structure and ground state.", "The gap of a halide in r²SCAN+rVV10 is typically 25 to 35% too narrow, by our tests."], "caution": "Some of these results are doubtful; see the notes after them.", "values": {"electron_frohlich_coupling": 9.44, "electron_polaron_binding_meV": null, "electron_polaron_mass_m_e": null, "hole_frohlich_coupling": 8.9, "hole_polaron_binding_meV": null, "hole_polaron_mass_m_e": null, "mean_longitudinal_polar_phonon_meV": 36}, "structure": {"cell": {"a": 11.044, "b": 6.628, "c": 5.572, "beta": 106.32}, "sites": [["Sn", "4a", 0, 0.217, 0], ["B", "4a", 0.2606, 0.309, -0.1227], ["F", "4a", 0.0541, 0.0404, 0.3234], ["F", "4a", 0.1512, 0.6354, 0.197], ["F", "4a", 0.2256, 0.2219, 0.0826], ["F", "4a", 0.3329, 0.5163, 0.4746], ["F", "4a", 0.3344, 0.1762, -0.2096]], "relaxed_in": "r²SCAN+rVV10", "starting_structure": "a calculated one from the Alexandria database"}, "ground_state": {"method": "r²SCAN+rVV10", "program": "dft", "energy_above_hull_meV_per_atom": 0, "magnetic_order": "none"}, "notes_on_the_results": {"notes": ["ε∞ is 2.42 and ε₀ is 11.0, and 1/ε∞ − 1/ε₀, as a mean over directions, is 0.317. The longitudinal polar modes that screen most lie between 13 and 133 meV. One mean stands for them only roughly.", "Electrons, at the zone-boundary point k = (0.5, 0.5, −0.5): the conductivity mass is 1.5, and α uses ⟨√m⟩² = 2.0. Summed over the polar modes, α is 9.44, and with a mean phonon of 37 meV the length √(ħ/2mω) is 7.2 Å. The polaron is bound by 457 meV, and its mass is 270. With the band's anisotropy, the coupling adds to the polaron's mass, to first order, as α = 14.16 would in a round band. By direction and band, the masses run from about 0.53 to 17 or more, so one mass stands for them only roughly. The polaron's binding and mass count as no value, since so strongly coupled a carrier may well trap itself and hop, which a large polaron's model doesn't describe. Another valley at the zone-boundary point k = (1, 0, 0), 0.06 eV further from the gap, is left out.", "Holes, at Γ: the conductivity mass is 1.8, and α uses ⟨√m⟩² = 1.8. Summed over the polar modes, α is 8.90, and with a mean phonon of 36 meV the length √(ħ/2mω) is 7.7 Å. The polaron is bound by 412 meV, and its mass is 110. The polaron's binding and mass count as no value, since so strongly coupled a carrier may well trap itself and hop, which a large polaron's model doesn't describe.", "Each band within 0.12 eV of an edge is calculated out to 0.4 Å⁻¹ from it, and interpolated smoothly between the calculated directions. The conductivity mass is from the carriers' mean squared speed in those bands, by Boltzmann's weights. Their kT is set to two fifths of the phonons' energy, so that a parabolic band's current would be carried at that energy.", "For the coupling and the range of masses, a band is taken as a parabola in each direction, which understates α and the polaron's mass where it flattens further out. Where it doesn't reach the phonons' energy, the parabola is fitted where it comes nearest to that, and is rough. In the coupling, a split-off band counts by its Boltzmann factor at 300 K, or is left out if it's over 0.04 eV away and flat in some direction. A polaron's mass is the conductivity mass times the factor that Feynman's whole solution gives for the ellipsoid that best fits its band.", "The remaining notes are on the crystal's structure and ground state.", "The crystal's relaxation moved far from the starting structure.", "The crystal's strongest bonds, judged by their lengths, formed chains before its relaxation, and now form a three-dimensional network."]}, "run_times": {"this_property": ["r²SCAN+rVV10 finite-difference Γ-point phonons with their ground state (14 atoms, 48 k-points): 1.9 min on 16 vCPUs (Intel Xeon).", "r²SCAN DFPT permittivity and Born charges with their ground state (14 atoms, 48 k-points, further k-points of its own for the field's response): 12 s on 16 vCPUs (Intel Xeon).", "r²SCAN+rVV10 single point with band energies, 2 runs (14 atoms, 48 k-points): 14 s (bands at 105 k-points) and 36 s (bands at 189 k-points) on 16 vCPUs (Intel Xeon).", "r²SCAN+rVV10 single point with band energies, 2 runs (14 atoms, 48 k-points, bands at 5 k-points): 11 to 19 s each on 4 vCPUs (Intel Xeon).", "Together these used 49 vCPU-minutes."]}}